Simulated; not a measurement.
{"formula": "Ni2SnP", "space_group": "Pnma", "property": "Mössbauer parameters", "of": {"nucleus": "119Sn"}, "method": {"name": "r²SCAN", "program": "dft", "known_error": "In our tests its isomer shifts missed 27 measured ones by 0.12 mm/s on average, and its splittings were typically a quarter off, and too large for tin(II)."}, "notes": ["The parameters are for atoms at rest. Velocities are for the γ ray of 23.87 keV. The splitting has the sign of eQVzz, for the excited level's tabulated quadrupole moment Q of −132 mb (Stone, IAEA, INDC(NDS)-0833, 2021).", "The isomer shift is against CaSnO₃ or SnO₂, from the density at the nucleus by a straight line that is fitted to the measured shifts of 27 sites. How well it ranks similar crystals hasn't been tested.", "Spin–orbit coupling is left out, which can move the gradients at and beside Sn. In our tests it moved some heavy elements' by next to nothing, and Bi's in Bi₂Se₃ by over half."], "values": {"sites": {"Sn": {"isomer_shift_mm_per_s": 2.02, "quadrupole_splitting_mm_per_s": -1.29, "Vzz_1e21_V_per_m2": 14.5, "asymmetry": 0.69, "Vzz_axis": "at 84° to its shortest bond (to Ni)"}}}, "structure": {"cell": {"a": 12.931, "b": 3.555, "c": 5.046}, "sites": [["Ni", "4c", 0.0795, 0.25, 0.014], ["Ni", "4c", 0.1133, 0.25, 0.5004], ["Sn", "4c", 0.2941, 0.25, 0.2892], ["P", "4c", 0.4577, 0.25, 0.7862]], "relaxed_in": "r²SCAN", "starting_structure": "a calculated one from the Materials Project"}, "ground_state": {"method": "r²SCAN", "program": "dft", "energy_above_hull_meV_per_atom": 0, "magnetic_order": "none"}, "notes_on_the_results": {"notes": ["By Löwdin's projections, Sn's valence shell holds 1.54 s and 2.70 p electrons, of which the p orbital along the axis of Vzz holds 0.81 electrons, and the two across it 0.94 each on average. These counts move charge from anions to cations, so they compare only between sites with like neighbours, and to about 0.03 electron. In our tests an imbalance of under 0.2 electron followed the gradient poorly. In a few test crystals an s electron was worth about +3.6 mm/s of shift, and a p electron −0.4."]}, "run_times": {"this_property": ["r²SCAN single point with electric field gradients, 2 runs (16 atoms): 14 s (384 k-points) and 26 s (840 k-points) on 16 vCPUs (AMD EPYC).", "r²SCAN single point (16 atoms, 384 k-points): 22 s on 16 vCPUs (AMD EPYC).", "Together these used 17 vCPU-minutes."]}}